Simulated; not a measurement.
{"formula": "CaPdGa3", "space_group": "I4mm", "property": "electric field gradients and quadrupole couplings", "method": {"name": "r²SCAN", "program": "our DFT code", "known_error": "In our tests on 74 crystals, 83 quadrupole couplings of various elements lay typically 10% from the measured ones, and within 25% four times in five, though small ones can be far off."}, "notes": ["The gradients are for atoms at rest. Vzz is the tensor's principal value of largest size. A coupling is the size of eQVzz/h, for the isotope's tabulated quadrupole moment Q (Stone, IAEA, INDC(NDS)-0833, 2021). A site's number counts its element's sites in the structure's order.", "The gradient at Pd is what is left of large parts that cancel. In our repeats of gradients over 0.3 × 10²¹ V/m² that passed our other checks, our DFT code's and VASP's sizes differed by over a quarter at 3 of 36 sites of Pd and 12 of 55 of Pt."], "caution": "Some of these results are doubtful; see the notes after them.", "values": {"sites": {"Ca": {"Vzz_1e21_V_per_m2": 1.92, "asymmetry": 0.0, "isotope": "43Ca", "quadrupole_coupling_size_MHz": 1.89, "highest_NQR_line_MHz": 0.406}, "Pd": {"Vzz_1e21_V_per_m2": -2.66, "asymmetry": 0.0, "isotope": "105Pd", "quadrupole_coupling_size_MHz": 42.4, "highest_NQR_line_MHz": 12.7}, "Ga1": {"Vzz_1e21_V_per_m2": -2.46, "asymmetry": 0.0, "Vzz_axis": "along c (towards a neighbouring Pd)", "isotope": "69Ga", "quadrupole_coupling_size_MHz": 10.2, "highest_NQR_line_MHz": 5.08}, "Ga2": {"Vzz_1e21_V_per_m2": 3.74, "asymmetry": 0.79, "Vzz_axis": "at right angles to c", "isotope": "69Ga", "quadrupole_coupling_size_MHz": 15.4, "highest_NQR_line_MHz": 8.49}}}, "structure": {"cell": {"a": 4.206, "c": 10.881}, "sites": [["Ca", "2a", 0, 0, 0], ["Pd", "2a", 0, 0, 0.3785], ["Ga", "2a", 0, 0, 0.6054], ["Ga", "4b", 0, 0.5, 0.2514]], "relaxed_in": "r²SCAN", "starting_structure": "a calculated one from the Alexandria database"}, "ground_state": {"method": "r²SCAN", "program": "our DFT code", "energy_above_hull_meV_per_atom": 37, "magnetic_order": "none"}, "notes_on_the_results": {"notes": ["By Löwdin's projections, Ga1's p orbital along the axis of Vzz holds 0.79 electrons, and the two across it 0.76 each on average; Ga2's p orbital along the axis of Vzz holds 0.63 electrons, and the two across it 0.75 each on average. These counts move charge from anions to cations, so they compare only between sites with like neighbours, and to about 0.03 electron. In our tests an imbalance of under 0.2 electron followed the gradient poorly.", "At Ca and Pd, a coarser mesh of k-points may change the gradient by up to a quarter, or by 0.04 × 10²¹ V/m² where it is small.", "The remaining notes are on the crystal's structure and ground state.", "The crystal lies 37 meV per atom above another structure of this formula, one built by analogy with a form of SrPdGa₃, in space group Cmcm."]}, "run_times": {"this_property": ["Our DFT code, r²SCAN single point with electric field gradients, 2 runs (5 atoms): 44 s (1,944 k-points) and 72 s (4,000 k-points) on 4 vCPUs (Intel Xeon).", "Our DFT code, r²SCAN single point (5 atoms, 864 k-points): 26 s on 4 vCPUs (Intel Xeon).", "Together these used 9.5 vCPU-minutes."]}}